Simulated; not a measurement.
{"formula": "Mg2Cd2TeSe3", "space_group": "C2", "property": "piezoelectric response", "method": {"name": "r²SCAN+rVV10, from the Berry phases and stresses of strained cells, the Born charges and the vibrations at Γ, at 0 K, with the response to a field in r²SCAN", "program": "dft", "known_error": "In our tests of r²SCAN on three crystals like wurtzite, d₃₃ was 2 to 20% from the measured one, and a soft crystal's coefficients, or those whose electrons' and atoms' parts largely cancel, can be much further off."}, "notes": ["The coefficients are the independent ones of one domain, in Voigt's notation, with x along a and y in the plane of a and b. e is for a held strain, and d for a free crystal.", "The values leave out spin–orbit coupling.", "The remaining notes are on the crystal's structure and ground state.", "The gap in r²SCAN+rVV10 is typically 20 to 30% too narrow, by our tests.", "With spin–orbit coupling a gap in r²SCAN+rVV10 is usually too narrow, so it needn't be nearer the real one than the gap without."], "values": {"largest_longitudinal_e_C_per_m2": 0.24, "largest_longitudinal_d_pC_per_N": 5.5, "largest_shear_d_pC_per_N": 9.7, "size_of_hydrostatic_d_pC_per_N": 0.2, "largest_longitudinal_g_mV_m_per_N": 73.2, "largest_thickness_coupling_k2_percent": 1.0, "largest_shear_thickness_coupling_k2_percent": 2.7, "largest_clamped_film_e31f_C_per_m2": 0.24, "largest_harvesting_figure_GPa": 0.8, "e_C_per_m2": {"e14": -0.1, "e16": 0.15, "e21": 0.18, "e22": -0.01, "e23": -0.15, "e25": -0.13, "e34": -0.18, "e36": -0.12}, "d_pC_per_N": {"d14": -4.7, "d16": 6.8, "d21": 4.3, "d22": -0.9, "d23": -3.2, "d25": -5.8, "d34": -8.1, "d36": -5.4}, "elastic_constants_GPa": {"C11": 69.1, "C12": 43.3, "C13": 34.5, "C22": 60.0, "C23": 43.1, "C33": 68.5, "C44": 21.9, "C55": 13.3, "C66": 22.0, "C15": -6.7, "C25": 0.0, "C35": 6.3, "C46": 0.0}}, "structure": {"cell": {"a": 13.672, "b": 6.128, "c": 6.129, "beta": 116.44}, "sites": [["Mg", "4c", 0.132, 0, 0.3975], ["Cd", "4c", 0.128, 0.4753, 0.8691], ["Te", "2a", 0, 0.7496, 0], ["Se", "2b", 0, 0.2245, 0.5], ["Se", "4c", 0.25, 0.2359, 0.2595]], "relaxed_in": "r²SCAN+rVV10", "starting_structure": "a calculated one from the Open Quantum Materials Database"}, "ground_state": {"method": "r²SCAN+rVV10", "program": "dft", "energy_above_hull_meV_per_atom": 49, "magnetic_order": "none"}, "notes_on_the_results": {"notes": ["The longitudinal e is largest in size along (x, y, z) = (0.25, 0.58, 0.78), at −0.24 C/m². Of that, +0.60 comes from the electrons with the atoms held, and −0.84 from the atoms' shifts.", "A plate's most nearly longitudinal thickness vibration has a coupling k² of up to 1.0%, with the plate's normal along (x, y, z) = (0.24, 0.58, 0.78). Along it, the static permittivity with the cell held is 8.3, and the stiffness against stretching is 78 GPa. A shear thickness vibration's k² is up to 2.7%, with the normal along (x, y, z) = (0.29, 0.00, 0.96). Its motion is along (x, y, z) = (0.00, 1.00, 0.00), with an e of 0.21 C/m² in size and a stiffness at zero field of 21.9 GPa. The static permittivity along that normal is 8.3.", "In a film that its substrate holds in the plane, the transverse coefficient e₃₁,f, which is the charge on its faces for a stretch in the plane, is up to 0.24 C/m² in size, with the film's normal along (x, y, z) = (0.25, 0.59, 0.77). With that normal, e₃₁,f is +0.24 C/m² for a stretch along (x, y, z) = (0.93, 0.08, −0.36), against +0.22 for one across that. Of the +0.24, −0.55 comes from the electrons with the atoms held, and +0.79 from the atoms' shifts. The harvesting figure e₃₁,f²/ε is up to 0.8 GPa, with the normal along (x, y, z) = (0.25, 0.59, 0.77), where the film's relative permittivity is 8.4.", "In size, the largest longitudinal d is 5.5 pC/N, along (x, y, z) = (0.24, 0.60, 0.76). The largest voltage coefficient g of a plate with electrodes on its faces, which is d over the free crystal's permittivity, both along its normal, is 73.2 mV m/N, along (x, y, z) = (0.24, 0.60, 0.76). The largest shear coefficient of any cut is 9.7 pC/N in size, with the field along (x, y, z) = (0.30, 0.00, 0.96), and the shear in a plane that contains the field. The hydrostatic coefficient, which is the polarisation that an equal pressure on all sides gives, is 0.2 pC/N in size. For a field along the polar axis, in whichever sense gives the larger result, the least of the three principal strain coefficients is −4.2 pC/N."]}, "run_times": {"this_property": ["r²SCAN+rVV10 finite-difference Γ-point phonons with their ground state (8 atoms, 72 k-points): 73 s on 16 vCPUs (AMD EPYC).", "r²SCAN DFPT permittivity and Born charges with their ground state (8 atoms, 72 k-points, 7×7×7 k-mesh for the density and further k-points of its own for the field's response): 96 s on 16 vCPUs (Intel Xeon).", "r²SCAN+rVV10 single point with Berry-phase polarisation, 7 runs (8 atoms, 6×6×6 k-mesh): 40 to 58 s each on 16 vCPUs (AMD EPYC), summing to 5.5 min.", "r²SCAN+rVV10 single point with Berry-phase polarisation, 2 runs (8 atoms, 6×6×6 k-mesh): 1.8 min each on 4 vCPUs (AMD EPYC).", "Together these used 2.5 vCPU-hours."]}}